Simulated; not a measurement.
{"series": "Binding of C₃H₃N₂⁻, to give Au(I) with n × pyrazole, at a net charge of +1 − n", "what_changes": "the number of ligands, n", "about": "These values are gathered from the members' own records, and the series may have further members that aren't given here. A pair of members is compared in the methods that have both. The methods disagree on it if two put it in opposite orders, each by more than any stated margin, and it's otherwise too close to tell if one is within that margin. Signs are counted likewise. A percentage is null where the mean size is within the margin. Agreement between methods doesn't show that they're right.", "quantities": [{"quantity": "log₁₀ K of binding, with 12 outer waters", "methods_and_checks": ["Single points in def2-TZVPD and SMD water, with any CCSD(T) in a local approximation (DLPNO) and near its basis limit, on B3LYP-D4's structures and vibrations of the lowest forms that a learned potential proposed, at 25 °C. Any CCSD(T) has ωB97M-V's outer waters. All methods share their arrangements, which scatter by about 6 kJ/mol a solute, so small differences between members may be chance. Against 553 binding constants that were measured, or follow from measured constants, ωB97M-V's values with 12 outer waters were 2.5 powers of ten off on average (50% of their mean size), with a mean error of +1.8. The other methods' average misses were: PBE0-D3(BJ) 3.3, r²SCAN-D4 2.9, CCSD(T) 2.5 (on 131). Between like-charged cases that differ only in the ion or the ligand, the 2741 changes were off by 67% of their measured mean size, and 92% of the 1754 of a power of ten or more had the right sign. Within one oxidation state, the 2708 changes were off by 67% of their measured mean size, and 92% of the 1736 of a power of ten or more had the right sign. The check of ωB97M-V, whose marks were 2 powers of ten, 50% and 85%, was missed."], "members": [{"member": "n = 1", "note": "[Au(H₂O)₂]⁺ + C₃H₃N₂⁻ ⇌ [Au(C₃H₄N₂)(OH)] + H₂O.", "ωB97M-V": 17.0, "PBE0-D3(BJ)": 17.2, "r²SCAN-D4": 16.9, "CCSD(T)": 19.2}, {"member": "n = 2", "note": "[Au(C₃H₄N₂)(OH)] + C₃H₃N₂⁻ ⇌ [Au(C₃H₃N₂)₂]⁻ + H₂O.", "ωB97M-V": 11.8, "PBE0-D3(BJ)": 11.4, "r²SCAN-D4": 10.3, "CCSD(T)": 12.7}], "agreement": {"margin": 0.5, "all methods": {"on_each_member's_sign": {"agree": 2, "disagree": 0}, "on_each_pair's_order": {"agree": 1, "disagree": 0}}, "PBE0-D3(BJ) against ωB97M-V": {"on_each_member's_sign": {"agree": 2, "disagree": 0}, "on_each_pair's_order": {"agree": 1, "disagree": 0}, "mean_difference": -0.1, "mean_absolute_difference_as_percent_of_the_mean_size": 2.1, "mean_absolute_difference_in_changes_between_members_as_percent_of_their_mean_size": 11.5}, "r²SCAN-D4 against ωB97M-V": {"on_each_member's_sign": {"agree": 2, "disagree": 0}, "on_each_pair's_order": {"agree": 1, "disagree": 0}, "mean_difference": -0.8, "mean_absolute_difference_as_percent_of_the_mean_size": 5.6, "mean_absolute_difference_in_changes_between_members_as_percent_of_their_mean_size": 26.9}, "CCSD(T) against ωB97M-V": {"on_each_member's_sign": {"agree": 2, "disagree": 0}, "on_each_pair's_order": {"agree": 1, "disagree": 0}, "mean_difference": 1.55, "mean_absolute_difference_as_percent_of_the_mean_size": 10.8, "mean_absolute_difference_in_changes_between_members_as_percent_of_their_mean_size": 25.0}}}, {"quantity": "log₁₀ K of binding, with no outer waters", "methods_and_checks": ["Single points in def2-TZVPD and SMD water, with any CCSD(T) in a local approximation (DLPNO) and near its basis limit, on B3LYP-D4's structures and vibrations of the lowest forms that a learned potential proposed, at 25 °C. Each species' form was chosen by ωB97M-V, allowing for outer waters, and so needn't be its lowest without them, or in another method. Against 553 binding constants that were measured, or follow from measured constants, ωB97M-V's values with no outer waters were 9.3 powers of ten off on average (185% of their mean size), with a mean error of +9.3. The other methods' average misses were: PBE0-D3(BJ) 10.0, r²SCAN-D4 10.1, LC-ωPBE-D3(BJ) 10.4, CCSD(T) 9.1 (on 188). Between like-charged cases that differ only in the ion or the ligand, the 2741 changes were off by 121% of their measured mean size, and 93% of the 1754 of a power of ten or more had the right sign. Within one oxidation state, the 2708 changes were off by 120% of their measured mean size, and 93% of the 1736 of a power of ten or more had the right sign. The check of ωB97M-V, whose marks were 2 powers of ten, 50% and 85%, was missed."], "members": [{"member": "n = 1", "note": "[Au(H₂O)₂]⁺ + C₃H₃N₂⁻ ⇌ [Au(C₃H₄N₂)(OH)] + H₂O.", "ωB97M-V": 26.3, "PBE0-D3(BJ)": 29.6, "r²SCAN-D4": 30.4, "LC-ωPBE-D3(BJ)": 29.2, "CCSD(T)": 28.5}, {"member": "n = 2", "note": "[Au(C₃H₄N₂)(OH)] + C₃H₃N₂⁻ ⇌ [Au(C₃H₃N₂)₂]⁻ + H₂O.", "ωB97M-V": 13.0, "PBE0-D3(BJ)": 13.5, "r²SCAN-D4": 13.1, "LC-ωPBE-D3(BJ)": 13.1, "CCSD(T)": 14.0}], "agreement": {"margin": 0.5, "all methods": {"on_each_member's_sign": {"agree": 2, "disagree": 0}, "on_each_pair's_order": {"agree": 1, "disagree": 0}}, "PBE0-D3(BJ) against ωB97M-V": {"on_each_member's_sign": {"agree": 2, "disagree": 0}, "on_each_pair's_order": {"agree": 1, "disagree": 0}, "mean_difference": 1.9, "mean_absolute_difference_as_percent_of_the_mean_size": 9.7, "mean_absolute_difference_in_changes_between_members_as_percent_of_their_mean_size": 21.1}, "r²SCAN-D4 against ωB97M-V": {"on_each_member's_sign": {"agree": 2, "disagree": 0}, "on_each_pair's_order": {"agree": 1, "disagree": 0}, "mean_difference": 2.1, "mean_absolute_difference_as_percent_of_the_mean_size": 10.7, "mean_absolute_difference_in_changes_between_members_as_percent_of_their_mean_size": 30.1}, "LC-ωPBE-D3(BJ) against ωB97M-V": {"on_each_member's_sign": {"agree": 2, "disagree": 0}, "on_each_pair's_order": {"agree": 1, "disagree": 0}, "mean_difference": 1.5, "mean_absolute_difference_as_percent_of_the_mean_size": 7.6, "mean_absolute_difference_in_changes_between_members_as_percent_of_their_mean_size": 21.1}, "CCSD(T) against ωB97M-V": {"on_each_member's_sign": {"agree": 2, "disagree": 0}, "on_each_pair's_order": {"agree": 1, "disagree": 0}, "mean_difference": 1.6, "mean_absolute_difference_as_percent_of_the_mean_size": 8.1, "mean_absolute_difference_in_changes_between_members_as_percent_of_their_mean_size": 9.0}}}, {"quantity": "the product's shortest bond from the centre to that ligand, in Å", "methods_and_checks": ["B3LYP-D4 in C-PCM water, with no outer waters. Each species' form was chosen by ωB97M-V, allowing for outer waters, and so needn't be its lowest without them, or in another method."], "members": [{"member": "n = 1", "note": "In [Au(C₃H₄N₂)(OH)].", "B3LYP-D4": 2.029}, {"member": "n = 2", "note": "In [Au(C₃H₃N₂)₂]⁻.", "B3LYP-D4": 2.023}]}]}